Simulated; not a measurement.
{"step": "Cu(CH3N(CH3)CH2CH(CH2)O)* → Cu* + CH3N(CH3)CH2CH(CH2)O*", "face": "θ-CuAl₂(001)", "about": "Part of a network of reactions for the thermal atomic layer deposition of CuAl2 on itself. The slab was cut from the crystal at rev-vdW-DF2's lattice (a = 6.044, c = 4.870 Å), and is 7.1 Å thick, with its lowest 55% of atoms held and Al outermost. In rev-vdW-DF2 it had the lowest surface energy of 29 endings of 9 low-index faces that aren't polar, each in its smallest cell, at chemical potentials midway between those of the film's equilibria with its two neighbouring solids. In rev-vdW-DF2's tests of this slab with Cl, CO and an adatom, a finer k-mesh than the energies' moved an energy of adsorption by up to 0.07 eV (5.8%), a wider cell (where the site was the same) by 0.02 eV (1.8%), and more held layers by 0.10 eV (8.0%), where the percentages are of those energies' mean size. The film is taken to be this form of the crystal, though it may grow in another, or be amorphous.", "method": "Plane-wave PAW DFT in our DFT code. rev-vdW-DF2 made the structures and vibrations, from starts that learned potentials proposed, and r²SCAN+rVV10, optB88-vdW and RPBE are single points on those structures. optB88-vdW is close kin to rev-vdW-DF2, so their agreement shows little, and RPBE has no dispersion, so it binds large fragments too weakly. A star marks what is adsorbed. Each fragment is alone in its cell on a clean face, where a film that grows is crowded and rough. Energies are electronic, with no zero-point energy unless they say so. The slab is Al64Cu24, with its lowest 48 atoms held, in a cell of 1.46 nm² by 25 Å, with a dipole correction. Its k-mesh is 3×3 for structures and 3×3 for energies, which are extrapolated from a Gaussian smearing of 0.2 eV. Each energy had a search for lower electronic states. rev-vdW-DF2's also tested for a magnet, and the other methods have spin only where it found one. Wavenumbers are with the slab held still, so by the reduced mass the stretch of a bond to one of its atoms is too low, by up to about half where that atom is much the lighter. Reactants and products are each at their lowest found, and apart, from runs that aren't among those timed here. Atoms count as bonded within 1.22 times the sum of their covalent radii plus 0.1 Å, and hollows of different stacking aren't told apart.", "search": "The learned potential PET-MAD began 32 scans, and refined the lowest, which it also tried at 24 other places. Another learned potential climbed from 32 copies of the lowest tops. DFT tried 4 of the lowest paths, and a lower one may exist. Moves between sites and conformers are taken to be faster than the step. One calculator jumped between all these structures, which is the likely cause of any warning on its trajectory's energy.", "known_errors": ["Against 15 barriers of small molecules on Ru, Rh, Ir and NiAl, derived from measurements (three are those of functionals that match molecular beams, one of them RPBE), the mean absolute error was 0.41 eV (46% of the mean size) in rev-vdW-DF2, 0.50 (55%) in r²SCAN+rVV10, 0.35 (39%) in optB88-vdW and 0.16 (18%) in RPBE. On average rev-vdW-DF2 put the 7 from the gas 0.56 eV (77%) too low, the 5 splittings on the surface 0.29 eV (31%) too low and the 3 recombinations 0.28 eV (22%) too high. In rev-vdW-DF2, 29 differences between them of over 0.2 eV (0.87 on average) were 58% off, and 86% had the right sign. So rev-vdW-DF2 missed our pass mark (0.2 eV and 25%, with differences under 50% off and 85% right in sign). RPBE met it. Trends between faces are barely tested. No measured case had a halogen, a precursor or a large ligand, or was on Mo or a silicide.", "In all 26 whole reactions that were checked against tabulated enthalpies (of metal halides, carbonyls and RuO₄), all four methods put the way from the gaseous precursor to the film too far uphill, by a mean 1.6 to 1.9 eV a molecule (47% to 57% of the mean size). Their spread doesn't show this error, and how it's shared among the steps is unknown.", "A random 162 steps were searched again on PET-MAD alone, about three times as hard and from another seed. In rev-vdW-DF2 its top was over 0.1 eV lower (about 14% of a typical barrier) in 24, and that much higher in 11. Only 10 of the lower ones were converged saddles that lead to the products, and those were at most 0.5 eV lower.", "As a test of the program alone, VASP made r²SCAN+rVV10 single points on the same structures for 1099 steps of smaller fragments without spin. Its barriers differed from our DFT code's by a mean 0.004 eV (0.6% of their mean size), and by at most 0.03."], "outcome": "The top is a saddle that was converged on DFT's forces, with a negative curvature along its mode. DFT relaxations from its two sides gave the structures before and after it. Those could stop at 0.05 eV/Å, so either may be a shelf and no true minimum.", "top_above_the_reactants_eV": {"rev-vdW-DF2": 0.57, "r²SCAN+rVV10": 0.54, "optB88-vdW": 0.51, "RPBE": 0.63, "range": "0.12 eV, 21% of their mean size (0.06 eV without RPBE)"}, "reaction_energy_eV": {"rev-vdW-DF2": -0.09, "r²SCAN+rVV10": -0.15, "optB88-vdW": -0.17, "RPBE": -0.01, "range": "0.16 eV, 152% of their mean size (0.08 eV without RPBE)", "signs": "too near zero to tell"}, "rates": {"about": "By transition-state theory, at kT/h over the highest in free energy of the top and the two sides, with no tunnelling, diffusion or count of equivalent paths. Where two fragments meet, a constant is per site, and is to be multiplied by both coverages. The adsorbate's atoms vibrate harmonically on a rigid slab, with imaginary modes and those under 50 cm⁻¹ raised to that, which understates the entropy of what is loosely bound.", "°C": [200, 300, 400], "forward": {"rev-vdW-DF2_zero_point_change_to_the_top_eV": -0.02, "rev-vdW-DF2_prefactor_over_the_top_at_300_°C_per_s": "3.1e+12", "log10_rate_constant_per_s": {"rev-vdW-DF2": [6.7, 7.7, 8.4], "r²SCAN+rVV10": [7.0, 8.0, 8.7], "optB88-vdW": [7.3, 8.3, 8.9], "RPBE": [6.0, 7.1, 7.9], "range": [1.3, 1.2, 1.0], "range_without_RPBE": [0.6, 0.6, 0.5]}}, "backward": {"rev-vdW-DF2_zero_point_change_to_the_top_eV": -0.03, "rev-vdW-DF2_prefactor_over_the_top_at_300_°C_per_s": "4.9e+12", "log10_rate_constant_per_s": {"rev-vdW-DF2": [6.0, 7.2, 8.0], "r²SCAN+rVV10": [5.7, 6.9, 7.8], "optB88-vdW": [5.8, 7.0, 7.9], "RPBE": [6.2, 7.4, 8.2], "range": [0.5, 0.5, 0.4], "range_without_RPBE": [0.3, 0.3, 0.2]}}}, "in_rev-vdW-DF2": {"apart": {"Cu(CH3N(CH3)CH2CH(CH2)O)*": "Cu to 4 Al and 1 Cu; C to 1 Al; O to 2 Al", "Cu*": "Cu to 4 Al and 2 Cu", "CH3N(CH3)CH2CH(CH2)O*": "C to 1 Al; O to 2 Al; N to 1 Al"}, "along_the_path": {"before": {"eV_against_the_top_on_the_structures_mesh": -0.2, "parting_Cu1–N11_Å": 2.11, "bonded": "Cu to 3 Al and 1 Cu; C to 1 Al; O to 2 Al"}, "top": {"eV_against_the_top_on_the_structures_mesh": 0.0, "parting_Cu1–N11_Å": 2.87, "bonded": "Cu to 4 Al and 2 Cu; C to 1 Al; O to 2 Al"}, "after": {"eV_against_the_top_on_the_structures_mesh": -0.31, "parting_Cu1–N11_Å": 4.57, "bonded": "Cu to 4 Al and 2 Cu; C to 1 Al; O to 2 Al; N to 1 Al"}}, "at_the_top": {"bonds_to_the_slab_Å": {"Cu1–Al(s)": [2.34, 2.35, 2.35, 2.63], "Cu1–Cu(s)": [2.58, 2.61], "C2–Al(s)": [2.04], "O7–Al(s)": [1.86, 1.87]}, "own_bonds_Å": {"C2–C5": 1.51, "C5–O7": 1.5, "C5–C8": 1.53, "C8–N11": 1.46, "N11–C12": 1.46, "N11–C16": 1.46}, "bader_charge_e": -2.78, "bader_charges_e": {"Cu1": -1.08, "C2": -0.6, "C5": 0.39, "O7": -1.47, "C8": 0.33, "N11": -0.96, "C12": 0.32, "C16": 0.32}, "work_function_eV": {"clean": 4.06, "with_it": 3.58}, "d_band_centre_of_the_bonded_atoms_when_clean_eV": -3.8, "largest_move_of_a_slab_atom_Å": 0.74, "wavenumbers_cm-1": "21i 70 81 107 127 151 172 194 199 248 262 303 314 352 386 408 432 466 551 604 639 743 839 934 970 1007 1020 1035 1069 1078 1118 1147 1191 1253 1266 1274 1328 1372 1384 1405 1410 1423 1425 1438 1442 1450 2803 2833 2840 2911 2926 2939 2970 2971 2977 3016 3024", "structure_Å": "Cu1 0.00 0.00 0.35; C2 -4.20 0.98 2.28; H3 -4.26 0.15 3.01; H4 -5.12 1.58 2.41; C5 -2.96 1.80 2.52; H6 -3.12 2.65 3.21; O7 -2.53 2.49 1.26; C8 -1.86 0.90 3.09; H9 -2.09 0.82 4.18; H10 -1.98 -0.12 2.66; N11 -0.48 1.29 2.87; C12 -0.19 2.67 3.27; H13 -0.82 3.38 2.72; H14 0.86 2.90 3.04; H15 -0.35 2.82 4.36; C16 0.41 0.38 3.59; H17 1.46 0.61 3.35; H18 0.21 -0.66 3.27; H19 0.26 0.46 4.69; Al(s) -0.15 0.07 -2.28; Cu(s) -2.21 -0.74 -0.83; Cu(s) 0.78 2.12 -0.90; Al(s) -1.59 1.66 -0.13; Al(s) -0.44 -2.31 0.37; Al(s) 2.32 0.34 0.34; Al(s) -4.33 0.22 0.39; Al(s) -3.65 3.57 0.23"}}, "doubts": ["Some of these results are doubtful; see the notes after them."], "notes_on_the_results": {"doubts": ["Cu* moves distant atoms of the slab by up to 0.63 Å, so its energy may include a change of the face itself.", "CH3N(CH3)CH2CH(CH2)O* moves an atom of the slab by 0.85 Å, so it doesn't simply lie on the face as that was cut."]}, "run_times": ["a search for a fragment's poses with the learned potential PET-MAD (107 atoms): 683 s on 16 vCPUs (AMD EPYC).", "a search for a step's saddles with the learned potential PET-MAD (107 atoms): 989 s on 16 vCPUs (AMD EPYC).", "rev-vdW-DF2 search for a saddle and its ends in our DFT code, with the learned potential PET-MAD choosing the steps, 2 runs (107 atoms): 389 to 640 s each on 32 vCPUs (AMD EPYC).", "rev-vdW-DF2 relaxation of a slab in our DFT code (88 atoms): 45 s on 16 vCPUs (AMD EPYC).", "rev-vdW-DF2 single point on a slab in our DFT code, with a search for lower electronic states, 3 runs (88 to 107 atoms): 29 to 243 s each on 16 vCPUs (AMD EPYC).", "r²SCAN+rVV10 single point on a slab in our DFT code, with a search for lower electronic states, 2 runs (88 to 107 atoms): 112 to 129 s each on 16 vCPUs (AMD EPYC).", "optB88-vdW single point on a slab in our DFT code, with a search for lower electronic states, 2 runs (88 to 107 atoms): 32 to 52 s each on 16 vCPUs (AMD EPYC).", "RPBE single point on a slab in our DFT code, with a search for lower electronic states, 2 runs (88 to 107 atoms): 34 to 69 s each on 16 vCPUs (AMD EPYC).", "searches for saddles and their ends with a learned potential, and not DFT (107 atoms): 46 s on one shared H100.", "rev-vdW-DF2 force constants of an adsorbate by finite differences in our DFT code, 4 runs (107 atoms): 568 to 713 s each on 16 vCPUs (AMD EPYC)."]}